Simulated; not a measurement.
{"formula": "SrHfTiIr2", "space_group": "I-4m2", "property": "orbital make-up of the electronic states", "method": {"name": "r²SCAN, with Löwdin's projections of the states", "program": "our DFT code", "known_error": "In our tests on 61 crystals, our DFT code and VASP agreed within 0.05 eV on a centre and 1 point on a share nine times in ten, but another choice of orbitals often changes a share by 10 to 60% of itself, and typically moves a centre by 0.1 eV, or by 0.3 for an early metal's d and 0.7 for a metal's p."}, "notes": ["Our DFT code projects the states on free atoms' orbitals, made orthogonal by Löwdin's method, and our own script averages over energy, so counts and shares are approximate.", "A shell's centre is the mean energy of the middle 80% of its filled states, over all its element's atoms, and its marks are the means around their 10% and 90% points. Its count includes its share of the bonds, so a formally empty shell has one too.", "Energies are from the Fermi level, and states are counted down to −12 eV, or −17 for Hf 5d and Ti 3d. A shell may have gaps between its marks, so its centre is a mean and needn't be a level. Weight in a distant band can pull a mark far out, and the centre too.", "Densities of states are of both spins, and are converged to about 5%, except beside narrow peaks and in dips. Those at the Fermi level are averaged over about 0.1 eV, so beside a steep edge they take in its tail.", "The rest of the states lies in shells that aren't named, such as most elements' outer s, or in no orbital, as between the atoms. Most metals' empty p shells aren't projected on, so their neighbours' counts and shares take in part of that weight.", "The empty d shell of Sr is projected on for the shares, and not for the counts.", "The d shell of Sr is wide enough to take in part of the neighbours' states, so its weight at the Fermi level can be too high.", "These states are calculated without spin–orbit coupling, which would split Hf 5d and Ir 5d."], "values": {"filled_shells": {"Hf 5d": {"electrons_per_atom": 3.1, "centre_eV": -2.75, "lower_mark_eV": -4.2, "upper_mark_eV": -0.5}, "Ti 3d": {"electrons_per_atom": 2.8, "centre_eV": -2.19, "lower_mark_eV": -3.9, "upper_mark_eV": -0.3}, "Ir 5d": {"electrons_per_atom": 8.1, "centre_eV": -3.14, "lower_mark_eV": -4.1, "upper_mark_eV": -2.0}}, "states_at_the_fermi_level_per_eV_per_atom": 0.77, "mean_states_per_eV_per_atom_in_ranges_from_the_fermi_level": {"−1.5 to 0 eV": 0.51, "−0.3 to 0 eV": 0.55, "0 to 0.3 eV": 0.9, "0 to 1.5 eV": 0.86}, "shares_at_the_fermi_level_percent": {"Ti 3d": 39, "Hf 5d": 23, "Sr 4d": 12, "Ir 5d": 10, "the rest": 15}, "states_at_the_fermi_level_per_eV_per_atom_of_its_element": {"Sr 4d": 0.47, "Hf 5d": 0.9, "Ti 3d": 1.51, "Ir 5d": 0.2}}, "structure": {"cell": {"a": 4.385, "c": 11.168}, "sites": [["Sr", "2a", 0, 0, 0], ["Hf", "2c", 0, 0.5, 0.25], ["Ti", "2d", 0, 0.5, 0.75], ["Ir", "4e", 0, 0, 0.3799]], "relaxed_in": "r²SCAN", "starting_structure": "a calculated one from the Alexandria database"}, "ground_state": {"method": "r²SCAN", "program": "our DFT code", "energy_above_hull_meV_per_atom": 70, "magnetic_order": "none"}, "notes_on_the_results": {"notes": ["Within 1.5 eV of the Fermi level the density of states, per eV and atom and averaged over about 0.1 eV, is highest (1.37) at +1.35 eV. Within 1.5 eV of the Fermi level it is lowest (0.40) at −0.75 eV."]}, "run_times": {"this_property": ["Our DFT code, r²SCAN single point with density of states, 2 runs (5 atoms, 9×9×9 k-mesh, 16×16×16 k-mesh for the density of states): 71 s to 1.7 min each on 4 vCPUs (AMD EPYC).", "Of these, the runs added for the analysis of the shells (methods run: r²SCAN) used 4.7 vCPU-minutes.", "Of these, the runs added for the analysis of the Fermi level (methods run: r²SCAN) used 6.9 vCPU-minutes.", "A calculation may also rest on runs that weren't added for it."]}}